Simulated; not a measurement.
{"formula": "Ho6FeSb2", "space_group": "P-62m", "property": "Bader charges", "method": {"name": "r²SCAN+rVV10, with Bader's analysis of the density", "program": "our DFT code", "known_error": "In our tests on ten compounds of lanthanides with 4f in the core, our DFT code's charge on the lanthanide was 0.03 to 0.08 e higher than VASP's, and no other element's differed by more."}, "notes": ["Sites are numbered by element in the order of the structure's list, and are given only where an element's atoms differ by 0.05 e or more.", "A Bader charge is not an oxidation state: in a salt it's usually smaller, and in an alloy it also counts how the atoms share the space.", "Our own script averages the atoms' charges, and gives any maximum of the density on a bond between two like atoms of a non-metal or metalloid to those atoms.", "Electrons between the atoms, as in an electride, count as an atom's unless the density has a maximum there.", "The values leave out spin–orbit coupling.", "The remaining notes are on the crystal's structure and ground state.", "Ho is calculated as trivalent, with its 4f electrons held in the core, so their moment and levels are left out. Its PAW file is pslibrary's, regenerated with an added f projector that was set by agreement with VASP.", "r²SCAN puts the magnetic metals Cr, Fe and Co too low in energy beside many of their compounds, so one that has been made can seem unstable, most of all where that element is among its competing phases.", "The ground state's values with spin–orbit coupling are our DFT code's without it, plus the changes that VASP finds in r²SCAN, since our DFT code can't add it with our PAW files that hold 4f electrons in the core.", "r²SCAN+rVV10 can give a metal moments that are too large, or that the real one lacks, and can choose the wrong order."], "caution": "The crystal's structure or ground state is in some doubt; see the notes after the results.", "structure": {"cell": {"a": 8.124, "c": 4.114}, "sites": [["Ho", "3f", 0.4011, 0, 0], ["Ho", "3g", 0.7627, 0, 0.5], ["Fe", "1a", 0, 0, 0], ["Sb", "2d", "1/3", "2/3", 0.5]], "relaxed_in": "r²SCAN+rVV10", "starting_structure": "a measured one from the Crystallography Open Database"}, "values": {"mean_charges_e": {"Ho": 1.09, "Fe": -2.5, "Sb": -2.01}, "charges_of_unlike_sites_e": {"Ho1": 1.21, "Ho2": 0.97}, "mean_basin_volumes_Å3": {"Ho": 20.9, "Fe": 31.7, "Sb": 38.9}}, "ground_state": {"method": "r²SCAN+rVV10", "program": "our DFT code", "energy_above_hull_meV_per_atom": 11, "magnetic_order_without_4f_moments": "ferrimagnetic", "kind_of_order_is_decided_in_this_method": false}, "notes_on_the_results": {"notes": ["The remaining notes are on the crystal's structure and ground state.", "The magnetic order is undecided, since the lowest states are too close to rank with confidence.", "Its lanthanide's own metal may have a lower magnetic order or stacking than we have counted, which could raise the energy above the hull slightly."]}, "run_times": {"this_property": ["Our DFT code, r²SCAN+rVV10 single point with Bader charges (9 atoms, 576 k-points, spin-polarised): 63 s on 16 vCPUs (AMD EPYC)."]}}